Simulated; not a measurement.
{"property": "XPS core-level shifts at a defect", "host": "bixbyite Y₂O₃", "formula": "Y2O3", "space_group": "Ia-3", "defect": "Ge on a site of Y next to a vacancy of O", "symbol": "Ge_Y–v_O(-1)", "charge": -1, "series": ["Core-level shifts of Ge in bixbyite Y₂O₃", "Core-level shifts of the host's atoms around a guest on a site of Y next to a vacancy of O in bixbyite Y₂O₃"], "method": "Every value is calculated by DFT, and not measured, in the plane-wave PAW program VASP 6.6.1. The cell has 160 sites, on a lattice from r²SCAN in our DFT code, with one mean-value k-point, a cutoff of 410 eV, a finer grid for the density than usual and the PAW files Ge_d_GW, O and Y_sv. The start is the lowest state of this charge in an earlier search of many sites, shapes and spins, in r²SCAN and HSE06. Its relaxation is in the meta-GGA r²SCAN, as a closed shell. That state's bonds, charges and core levels are used to choose at most three atoms, within 5.5 Å of the defect. On that structure, r²SCAN, the screened hybrid HSE06 and the GGA PBEsol give each one's binding energy as the difference of two total energies (ΔSCF), without and with a whole core hole. Its electron leaves the cell, the valence electrons relax, and the atoms and the other core electrons are held. The hole has no spin, and there is no spin–orbit coupling. Such an energy holds a constant of the PAW file, so only its shift is given, from a reference in the same supercell. Our own code aligns each cell with the perfect one by its far atoms' core levels, and takes out the potential of a charged defect's images, as Kumagai and Oba's point charges (Phys. Rev. B 89, 195205) in the crystal's calculated static permittivity. Bader charges are from critic2, with the smooth valence density summed in the whole density's basins, so they can differ from all-electron ones. The warm-ups start from neutral atoms' density, which in a charged cell draws a harmless warning from VASP's mixer (BRMIX).", "definitions": "A positive shift is to a higher binding energy. It's that between two peaks of one sample, with one Fermi level, in the limit of few defects. A defect that moves the Fermi level also moves all the peaks together, which isn't counted. A charged defect's own potential is counted, with no screening by free carriers or by a nearby defect of the other sign. The initial-state part is from the Kohn–Sham core level in the ground state, and the screening part is the rest, which is negative where the electrons screen the hole better than at the reference. The final state is the one that an SCF with a closed shell reached, and there are no satellites, widths or intensities. Few atoms lie beside a dilute defect, so a shift doesn't show that its peak could be seen. A small v is a vacancy.", "lab_check": "This method missed its lab check, whose mark was a mean miss of 25%. On 36 shifts of a host's atom with one or two known bonds changed, r²SCAN's mean miss was 0.63 eV, or 56% of the measured shifts' mean size (59% in HSE06 and 52% in PBEsol). Of the 34 that were measured at 0.3 eV or more, it gave 33 the right sign and 1 almost no shift, but it gave the smaller shift of Si–H in silicon the wrong sign. All are lines of O, C, Si, Ge or As, so no metal's line was checked, and none was measured at a lone defect in a bulk crystal. They are of the same bond at a surface, at an interface or in a film, where its strain, screening and charge differ. Our shift was too large in 13 of the 14 where our defect was charged (mostly O–H), and too small in 15 of the 22 where it was neutral. On 6 shifts between two forms of a guest, mostly in heavily doped or implanted samples, r²SCAN's mean miss was 2.55 eV (89%), with every sign right. Most of that miss is from two shifts in SiO₂ between forms of opposite charge, which it made about 2.5 times too large.", "known_error": "In our tests in r²SCAN, a cell about twice as large moved 35 shifts at 16 charged defects by a mean 0.02 eV (1.5% of their mean size) and at most 0.08, and 12 shifts at 6 neutral ones by a mean 0.04 eV (6%) and at most 0.15, at a deep defect in silicon. A cutoff of 600 eV with harder PAW files for the light elements moved 20 shifts by a mean 0.01 eV (0.7%). Like atoms' core levels in the perfect cells differ by up to 0.04 eV, and mostly by under 0.01, so a shift of under 0.1 eV means little. Searching 61 defects again, with three times the random moves, found a lower state at 7 of their 183 stable charges (4%).", "lines": [{"line": "Ge 2p", "atom": "Ge1", "which": "the defect's own Ge", "neighbours_in_r²SCAN": "2 O at 1.91 to 1.92 Å and 2 Y at 3.00 to 3.01 Å", "Bader_charge_in_r²SCAN_e": 0.15, "against": "the line of Ge_Y(+1) in the same crystal", "shift_eV": {"r²SCAN": -2.89, "HSE06": -2.94, "PBEsol": -2.58}, "agreement_between_methods": "The three methods agree on the sign. They span 0.36 eV, or 13% of their mean size.", "parts_in_r²SCAN_eV": {"initial_state": -1.96, "screening": -0.93}, "alignment_and_images_included_in_r²SCAN_eV": -0.48, "reference_sites_in_r²SCAN": [{"neighbours": "4 O at 1.82 Å", "Bader_charge_e": 2.39}], "shift_in_r²SCAN_in_a_cell_of_320_sites_eV": -2.9}, {"line": "O 1s", "atom": "O2", "which": "the O whose bonds the defect changes most, or one of several such, which is on or near a site of its own, 1.9 Å from the nearest part of the defect", "neighbours_in_r²SCAN": "1 Ge at 1.91 Å and 3 Y at 2.32 to 2.36 Å", "Bader_charge_in_r²SCAN_e": -1.4, "against": "the line of O in the perfect crystal", "shift_eV": {"r²SCAN": 0.18, "HSE06": 0.18, "PBEsol": 0.19}, "agreement_between_methods": "The three methods agree on the sign. They span 0.01 eV, or 5% of their mean size.", "parts_in_r²SCAN_eV": {"initial_state": 0.43, "screening": -0.25}, "alignment_and_images_included_in_r²SCAN_eV": -0.26, "reference_sites_in_r²SCAN": [{"neighbours": "4 Y at 2.25 to 2.33 Å", "Bader_charge_e": -1.47}], "shift_in_r²SCAN_in_a_cell_of_320_sites_eV": 0.16}, {"line": "Y 3d", "atom": "Y6", "which": "the Y whose bonds the defect changes most, or one of several such, which is on or near a site of its own, 2.4 Å from the nearest part of the defect", "neighbours_in_r²SCAN": "5 O at 2.13 to 2.38 Å", "Bader_charge_in_r²SCAN_e": 2.14, "against": "the line of Y on the same kind of site in the perfect crystal", "shift_eV": {"r²SCAN": -0.39, "HSE06": -0.39, "PBEsol": -0.37}, "shift_from_the_mean_line_of_all_its_sites_eV": {"r²SCAN": -0.42, "HSE06": -0.42, "PBEsol": -0.4}, "agreement_between_methods": "The three methods agree on the sign. They span 0.02 eV, or 5% of their mean size.", "parts_in_r²SCAN_eV": {"initial_state": -0.14, "screening": -0.25}, "alignment_and_images_included_in_r²SCAN_eV": -0.25, "reference_sites_in_r²SCAN": [{"share": 0.25, "neighbours": "6 O at 2.28 Å", "Bader_charge_e": 2.21, "shift_from_the_mean_eV": 0.08}, {"is_this_atom's": true, "share": 0.75, "neighbours": "6 O at 2.25 to 2.33 Å", "Bader_charge_e": 2.2, "shift_from_the_mean_eV": -0.03}], "shift_in_r²SCAN_in_a_cell_of_320_sites_eV": -0.41}], "structure_in_r²SCAN": {"shape": "One Ge lies between the sites, with 2 O at 1.91 to 1.92 Å and 2 Y at 3.00 to 3.01 Å. A 6-fold site of Y is empty, 1.26 Å from the Ge. A 4-fold site of O is empty, 1.95 Å from the Ge. The two empty sites are 2.27 Å apart. The empty site of Y is of kind 2 of 2, which has 6 O at 2.25 to 2.33 Å in the perfect crystal.", "largest_force_eV_per_Å": 0.03, "nearest_and_most_shifted_atoms": {"columns": "atom, x, y and z (Å from the defect's middle), Bader charge (e), and initial-state shift (eV; Ge 2p, O 1s and Y 3d) from its own site in the perfect crystal, or for one of the defect's own atoms from its reference", "rows": ["Ge1 0.787 -0.031 0.092 +0.15 -1.96", "O2 1.537 1.670 -0.354 -1.40 +0.43", "O3 1.507 -0.245 1.858 -1.40 +0.37", "Y4 0.514 -2.297 -1.849 +2.08 +0.02", "Y5 -2.350 0.841 -1.856 +2.12 -0.06", "Y6 -2.330 -1.940 0.535 +2.14 -0.14", "O7 -0.998 2.256 2.621 -1.42 -1.06", "O8 -1.460 -1.016 2.251 -1.44 -0.76", "O9 -1.468 2.451 -0.707 -1.44 -0.75", "O10 -0.874 -3.407 -0.368 -1.49 +0.02", "O11 -3.620 -0.337 -0.388 -1.49 -0.05", "Y12 2.984 0.596 -1.866 +2.15 -0.25", "Y13 2.976 -1.921 1.029 +2.16 -0.19", "O14 1.493 -0.698 -3.028 -1.47 -0.11", "O15 -1.224 -3.066 -3.234 -1.48 -0.20", "Y16 -2.258 3.320 1.138 +2.20 -0.51", "Y17 -2.278 0.710 3.385 +2.21 -0.63", "Y18 0.319 3.717 3.432 +2.19 -0.46", "O19 -3.380 4.573 -0.487 -1.46 -0.45"]}, "references": {"Ge_Y(+1)": "One Ge lies on a 6-fold site of Y, with 4 O at 1.82 Å. The site of Y that holds Ge is of kind 2 of 2, which has 6 O at 2.25 to 2.33 Å in the perfect crystal."}, "primitive_cell_Å": ["5.3045 5.3045 5.3045", "5.3045 -5.3045 -5.3045", "-5.3045 5.3045 -5.3045"], "supercell_matrix": [[-1, 1, 0], [0, -1, 1], [1, 2, 1]], "nearest_image_Å": 15}, "run_times": ["r²SCAN relaxation in VASP, with core levels and a triplet's single point, 2 runs (159 to 160 atoms): 1,400 to 1,492 s each on 16 vCPUs (AMD EPYC).", "r²SCAN relaxation of the perfect cell in VASP, with core levels (160 atoms): 748 s on 16 vCPUs (AMD EPYC).", "r²SCAN single point in VASP, and its Bader charges in critic2, 3 runs (159 to 160 atoms): 571 to 1,003 s each on 16 vCPUs (AMD EPYC).", "r²SCAN single points without a core hole and with each, in VASP, from a semilocal warm-up, 4 runs (159 to 160 atoms): 994 to 2,152 s each on 16 vCPUs (AMD EPYC, Intel Xeon).", "HSE06 single point without a core hole, in VASP, from a semilocal warm-up, 3 runs (159 to 160 atoms): 3,932 to 5,679 s each on 16 vCPUs (AMD EPYC, Intel Xeon).", "HSE06 single point with a core hole, in VASP, from a semilocal warm-up, 7 runs (159 to 160 atoms): 2,953 to 4,831 s each on 16 vCPUs (AMD EPYC, Intel Xeon).", "PBEsol single points without a core hole and with each, in VASP, from a semilocal warm-up, 4 runs (159 to 160 atoms): 345 to 1,459 s each on 16 vCPUs (AMD EPYC).", "PBEsol single point without a core hole, in VASP, from a semilocal warm-up (160 atoms): 372 s on 16 vCPUs (AMD EPYC).", "r²SCAN relaxation in VASP, with core levels and a triplet's single point, 2 runs (319 to 320 atoms): 4,049 to 5,483 s each on 32 vCPUs (AMD EPYC, Intel Xeon).", "r²SCAN relaxation of the perfect cell in VASP, with core levels (320 atoms): 2,087 s on 32 vCPUs (AMD EPYC).", "r²SCAN single points without a core hole and with each, in VASP, from a semilocal warm-up, 4 runs (319 to 320 atoms): 1,948 to 6,109 s each on 32 vCPUs (AMD EPYC, Intel Xeon)."]}